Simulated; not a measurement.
{"material": "amorphous SiO₂/largely crystalline HfO₂ with an oxide layer of 50% Ge and 50% La, at 3.6×10¹⁴ cations/cm²", "family": "thinner and thicker dipole layers between amorphous silica and largely crystalline hafnia", "design": {"dopant": "La", "codopant": "Ge", "share": 50, "cations": 4}, "added_cations_1e14_per_cm2": {"Ge": 1.81, "La": 1.81}, "method": "Learned potentials made this structure. NEP89 quenched the two films, and PET-MAD relaxed them, and then, with every mass set to 25 u, melted the middle of the stack at 5000 K, held it at 3200 K for 4.5 ps, cooled it to 1400 K in 9 ps and then to 100 K, and relaxed it. r²SCAN at 500 eV (PAW, Γ point, dipole correction) then relaxed it for up to 12 steps, towards 0.12 eV/Å. Atoms tagged 0 stayed where the potentials put them, and those tagged 2 moved as one body. The undoped stacks' and crystalline oxides' values were calculated beforehand in the DFT code, with the same PAW files. A threshold shift is the vacuum step of a blank, which is the same stack with a layer of HfO₂, less this stack's. The blank's layer has as many cations as this one. What HSE06 adds to the blank is taken from a blank with eight. No cell was tested for whether bonds still join the silica to the hafnia.", "check_against_measurements": "At this dose the method failed its check. With La, Al and Y, mean shifts from the blank were 0.165 V off, where predicting no shift gives 0.166, though the three came out in the measured order. From the stack with no layer, which wasn't the check's zero, they were 0.05 V off. The measured values were interpolated or scaled from other doses, and the other elements and quantities are unchecked at this one. No measured shift was compared for Ge. Measured with La alone, in other stacks: −55 mV for each 10¹⁴/cm² (Suarez-Segovia et al., IEEE Electron Device Letters), and −0.35 V from a cap of unknown dose (Sato et al., VLSI Symposium 2008).", "limits": "There is no silicon channel, gate metal or fixed charge, and the layer was put at the interface by hand. The potentials have no explicit long-range electrostatics. PET-MAD's energies favour large dipoles more than r²SCAN's do, so it probably exaggerates differences between layers. The slab's free faces can set its gap. The melt's height is fixed by an assumed volume for each oxide, which the added thickness mostly repeats.", "note": "This is one small glass. Its step scatters from glass to glass by 0.6 to 1.2 V, depending on the layer, so only the mean of many is a prediction. A state's shares are as the DFT code divides it among the atoms, and another division would give other shares.", "zero_of_the_shifts": "The blank only adds HfO₂ to HfO₂, which should shift nothing, yet its vacuum step lies 0.21 ± 0.05 V from that of the stack with no layer, for an unknown cause. So the zero of these shifts is unsure by about that much, and those from the blank were mostly more negative than the measured ones.", "threshold_shift_of_all_cells_V": {"mean": -0.225, "standard_error": 0.069, "cells": 127, "mean_from_the_stack_with_no_layer": -0.007}, "r2SCAN": {"vacuum_step_hafnia_less_silica_eV": -0.553, "slab_gap_eV": 4.257, "highest_filled_state_shares": {"O": 0.96, "Si": 0.0, "Hf": 0.04, "La": 0.0, "Ge": 0.0}, "lowest_empty_state_shares": {"O": 0.55, "Si": 0.05, "Hf": 0.27, "La": 0.05, "Ge": 0.08}, "threshold_shift_V": -0.132, "largest_force_left_eV_per_angstrom": 0.064, "dopants": {"Ge": {"effective_coordination_number": 3.81, "oxygen_bond_angstrom": 1.747, "share_of_its_oxygens_on_Si": 0.38, "share_of_its_oxygens_on_Hf": 0.62}, "La": {"effective_coordination_number": 5.53, "oxygen_bond_angstrom": 2.415, "share_of_its_oxygens_on_Si": 0.62, "share_of_its_oxygens_on_Hf": 0.69}}, "Si_O_Si_bridges": 40, "oxygens_on_one_Si": 16, "O_O_bonds": 0}, "structure_from_the_learned_potentials": {"cell_angstrom": [10.5, 10.5, 28.0], "elements": "O O O Si O Si Si Si O O O O O O Si O Si Si O O O O O O Si O Si O O Si Si Si O Si O O O Si Si O O O O O O O O Si O O O Si O Si O O O O O O Si O Si O Si O Si O Si O Si O O O O O O O Hf O O O O O O Hf Hf Hf O Hf O Hf O O Hf O O O O O O O O O O Hf O O Hf O O O O Hf O Hf Hf O O O O Hf O Hf O O Hf O O O Hf Hf O O Hf Hf Hf Hf O Hf Hf O O Hf O La Ge O O O O O O La Ge", "tags": "10100011111111100111100011000101010111110011101110101110000000100111000011211211212212221111122212121121122211221111222221211221111121222221222111111111111", "positions_angstrom": [[10.206, 5.394, 11.022], [4.009, 0.845, 5.793], [2.259, 0.328, 14.156], [4.506, 9.771, 5.908], [3.148, 3.468, 6.261], [2.521, 4.906, 6.857], [2.301, 1.84, 13.613], [9.453, 2.89, 9.244], [7.963, 0.627, 11.225], [7.097, 6.368, 10.811], [1.81, 1.978, 12.07], [0.732, 7.13, 12.645], [4.779, 5.342, 10.239], [8.277, 6.866, 15.744], [7.126, 1.989, 11.193], [4.399, 2.02, 8.153], [7.486, 9.611, 6.1], [4.642, 1.128, 9.522], [3.796, 2.421, 13.982], [4.726, 9.549, 13.806], [7.029, 8.959, 12.165], [7.993, 0.663, 5.958], [10.472, 0.589, 6.343], [8.596, 8.468, 5.685], [8.277, 9.567, 11.37], [4.806, 7.674, 11.401], [9.773, 7.464, 6.241], [3.448, 8.718, 5.197], [9.188, 4.302, 8.371], [0.809, 6.533, 11.046], [3.411, 1.947, 6.856], [4.624, 5.775, 13.948], [0.634, 7.739, 5.352], [1.986, 2.222, 10.5], [2.069, 1.305, 7.514], [8.697, 8.963, 9.918], [2.795, 3.571, 10.221], [9.914, 7.982, 13.197], [3.265, 5.041, 9.822], [8.283, 2.962, 10.413], [2.666, 6.396, 6.149], [0.243, 10.16, 8.738], [7.38, 4.886, 14.466], [3.092, 1.041, 10.095], [0.532, 7.893, 10.208], [9.349, 5.873, 6.168], [5.475, 10.173, 9.583], [7.52, 6.502, 14.416], [2.281, 6.077, 10.585], [8.902, 1.745, 8.237], [5.704, 1.993, 10.427], [9.834, 4.478, 6.882], [1.05, 2.566, 14.354], [0.695, 3.682, 15.45], [0.454, 2.472, 9.818], [1.863, 9.152, 7.037], [10.144, 7.732, 7.818], [6.03, 9.548, 5.327], [9.42, 3.087, 6.077], [0.948, 4.583, 7.031], [9.185, 1.55, 6.636], [3.348, 5.159, 8.214], [5.626, 6.703, 10.334], [7.209, 9.273, 7.662], [2.166, 7.961, 5.923], [6.942, 2.741, 12.603], [10.128, 8.691, 9.148], [9.57, 3.722, 15.569], [1.078, 0.036, 7.399], [4.611, 9.432, 7.506], [5.838, 8.989, 8.46], [5.655, 7.423, 8.849], [0.772, 1.105, 19.051], [4.627, 4.917, 15.333], [1.762, 4.476, 22.75], [5.412, 9.703, 16.524], [0.593, 8.029, 19.163], [4.201, 0.966, 22.8], [9.517, 8.253, 16.695], [8.462, 3.15, 18.054], [1.798, 2.729, 20.794], [8.341, 9.752, 15.598], [1.761, 0.976, 22.747], [7.014, 7.97, 22.751], [0.652, 6.921, 16.752], [5.639, 4.47, 21.277], [0.391, 4.472, 21.275], [8.307, 6.219, 22.375], [3.243, 8.666, 18.703], [6.623, 2.548, 18.541], [0.219, 9.818, 17.08], [4.734, 4.85, 17.434], [3.34, 6.661, 13.733], [4.204, 4.468, 22.801], [5.639, 0.968, 21.278], [9.452, 0.971, 22.803], [2.946, 0.321, 17.3], [1.8, 9.72, 20.793], [6.316, 1.286, 14.836], [9.455, 4.47, 22.801], [1.42, 5.039, 15.08], [8.307, 8.427, 18.209], [9.77, 2.723, 20.985], [5.19, 4.691, 12.933], [1.084, 2.953, 16.868], [8.305, 9.718, 22.376], [9.775, 9.724, 20.987], [4.522, 2.718, 20.988], [4.902, 9.612, 18.519], [3.179, 5.965, 17.853], [7.049, 6.221, 20.792], [9.773, 6.221, 20.982], [5.784, 7.979, 19.182], [5.649, 3.137, 14.307], [7.395, 0.921, 17.427], [8.101, 4.651, 16.662], [8.304, 2.72, 22.378], [4.524, 9.717, 20.985], [7.05, 9.715, 20.794], [7.014, 4.472, 22.748], [1.763, 7.969, 22.744], [3.516, 10.05, 15.451], [1.8, 6.217, 20.789], [1.407, 6.286, 18.535], [8.993, 5.764, 18.045], [4.524, 6.218, 20.985], [0.388, 0.974, 21.278], [5.462, 0.957, 19.183], [2.759, 8.354, 15.771], [5.852, 4.374, 19.152], [1.614, 9.76, 18.549], [1.985, 2.781, 18.642], [9.455, 7.969, 22.797], [3.77, 3.168, 18.022], [0.391, 7.97, 21.273], [5.642, 7.968, 21.278], [3.055, 6.218, 22.373], [3.054, 2.72, 22.376], [4.204, 7.968, 22.801], [7.444, 6.788, 18.786], [3.055, 9.717, 22.375], [7.047, 2.719, 20.795], [7.011, 0.969, 22.748], [1.664, 6.996, 14.887], [5.97, 7.018, 13.967], [9.654, 1.366, 16.957], [5.486, 8.482, 12.769], [0.9, 4.427, 19.119], [10.479, 8.237, 14.665], [6.282, 3.412, 16.607], [6.452, 5.99, 17.248], [9.56, 9.283, 12.342], [8.589, 6.969, 13.236], [8.176, 4.855, 11.912], [6.862, 0.094, 15.965]]}, "structure_after_r2SCAN": {"cell_angstrom": [10.5, 10.5, 28.0], "elements": "O O O Si O Si Si Si O O O O O O Si O Si Si O O O O O O Si O Si O O Si Si Si O Si O O O Si Si O O O O O O O O Si O O O Si O Si O O O O O O Si O Si O Si O Si O Si O Si O O O O O O O Hf O O O O O O Hf Hf Hf O Hf O Hf O O Hf O O O O O O O O O O Hf O O Hf O O O O Hf O Hf Hf O O O O Hf O Hf O O Hf O O O Hf Hf O O Hf Hf Hf Hf O Hf Hf O O Hf O La Ge O O O O O O La Ge", "tags": "10100011111111100111100011000101010111110011101110101110000000100111000011211211212212221111122212121121122211221111222221211221111121222221222111111111111", "positions_angstrom": [[10.404, 5.481, 11.125], [4.009, 0.845, 5.793], [2.487, 0.823, 14.435], [4.506, 9.771, 5.908], [3.148, 3.468, 6.261], [2.521, 4.906, 6.857], [2.433, 2.17, 13.567], [9.466, 2.897, 9.241], [8.048, 0.708, 11.162], [7.238, 6.377, 10.729], [1.834, 1.959, 12.068], [0.998, 7.367, 12.594], [4.882, 5.322, 10.209], [8.566, 7.348, 15.657], [7.188, 2.058, 11.194], [4.399, 2.02, 8.153], [7.486, 9.611, 6.1], [4.679, 1.155, 9.535], [3.952, 2.788, 13.675], [4.848, 9.805, 13.595], [7.206, 9.051, 12.186], [7.993, 0.663, 5.958], [10.472, 0.589, 6.343], [8.596, 8.468, 5.685], [8.427, 9.666, 11.364], [4.984, 7.696, 11.391], [9.773, 7.464, 6.241], [3.448, 8.718, 5.197], [9.188, 4.302, 8.371], [0.992, 6.636, 11.076], [3.411, 1.947, 6.856], [4.922, 6.024, 13.891], [0.634, 7.739, 5.352], [2.011, 2.251, 10.502], [2.069, 1.305, 7.514], [8.767, 8.959, 9.94], [2.812, 3.616, 10.25], [10.209, 8.22, 13.162], [3.348, 5.062, 9.827], [8.322, 3.047, 10.426], [2.666, 6.396, 6.149], [0.243, 10.16, 8.738], [7.71, 5.234, 14.465], [3.131, 1.078, 10.103], [0.658, 7.916, 10.14], [9.349, 5.873, 6.168], [5.492, 10.191, 9.573], [7.822, 6.843, 14.372], [2.452, 6.158, 10.602], [8.902, 1.745, 8.237], [5.757, 2.021, 10.437], [9.834, 4.478, 6.882], [1.273, 3.122, 14.17], [0.965, 4.097, 15.413], [0.473, 2.489, 9.809], [1.863, 9.152, 7.037], [10.144, 7.732, 7.818], [6.03, 9.548, 5.327], [9.42, 3.087, 6.077], [0.948, 4.583, 7.031], [9.185, 1.55, 6.636], [3.348, 5.159, 8.214], [5.74, 6.683, 10.322], [7.209, 9.273, 7.662], [2.166, 7.961, 5.923], [7.038, 2.765, 12.645], [10.172, 8.683, 9.146], [9.845, 4.089, 15.593], [1.078, 0.036, 7.399], [4.611, 9.432, 7.506], [5.838, 8.989, 8.46], [5.655, 7.423, 8.849], [1.05, 1.657, 18.988], [4.854, 5.064, 15.205], [2.022, 5.059, 22.7], [5.745, 9.886, 16.657], [0.729, 8.59, 19.111], [4.461, 1.55, 22.75], [9.81, 8.637, 16.728], [8.723, 3.606, 18.065], [2.057, 3.312, 20.744], [8.609, 10.262, 15.584], [2.021, 1.559, 22.697], [7.274, 8.553, 22.701], [1.037, 7.465, 16.824], [5.898, 5.053, 21.227], [0.65, 5.056, 21.225], [8.567, 6.802, 22.325], [3.287, 8.857, 18.79], [6.87, 3.025, 18.527], [0.481, 10.284, 17.026], [5.022, 5.239, 17.294], [3.655, 6.946, 13.748], [4.464, 5.052, 22.751], [5.898, 1.551, 21.228], [9.711, 1.555, 22.753], [3.41, 0.531, 17.423], [2.059, 10.304, 20.743], [5.99, 1.418, 15.072], [9.714, 5.054, 22.751], [1.631, 5.495, 15.13], [8.459, 8.885, 18.099], [10.03, 3.307, 20.935], [5.559, 4.973, 12.868], [1.437, 3.289, 16.754], [8.565, 10.302, 22.326], [10.035, 10.307, 20.937], [4.782, 3.302, 20.938], [4.946, 10.092, 18.539], [3.523, 6.449, 17.421], [7.308, 6.804, 20.742], [10.033, 6.804, 20.932], [5.942, 8.489, 19.147], [5.751, 3.336, 14.232], [7.63, 1.414, 17.4], [8.359, 5.063, 16.64], [8.564, 3.304, 22.328], [4.783, 10.301, 20.935], [7.31, 10.298, 20.744], [7.273, 5.056, 22.698], [2.023, 8.552, 22.694], [4.008, 10.476, 15.369], [2.059, 6.8, 20.739], [2.051, 7.054, 18.562], [9.137, 6.269, 17.979], [4.784, 6.802, 20.935], [0.647, 1.557, 21.228], [5.705, 1.426, 19.132], [3.188, 8.81, 15.698], [6.144, 4.947, 19.07], [1.801, 10.257, 18.531], [2.209, 3.411, 18.608], [9.715, 8.552, 22.747], [4.037, 3.632, 18.043], [0.65, 8.553, 21.223], [5.902, 8.551, 21.228], [3.314, 6.801, 22.323], [3.313, 3.303, 22.326], [4.463, 8.551, 22.751], [7.544, 7.262, 18.665], [3.315, 10.3, 22.325], [7.307, 3.302, 20.745], [7.27, 1.552, 22.698], [2.022, 7.425, 14.979], [6.228, 7.279, 13.964], [9.894, 1.814, 16.928], [5.624, 8.611, 12.709], [1.336, 5.133, 19.011], [10.782, 8.552, 14.621], [6.563, 3.798, 16.587], [6.664, 6.439, 17.051], [9.764, 9.495, 12.289], [8.891, 7.196, 13.16], [8.355, 4.979, 11.96], [7.079, 0.409, 16.086]]}, "run_times": ["melt and quench of 2 cells with the learned potential PET-MAD, 64 runs (155 atoms): 2,180 to 5,433 s each on 4 vCPUs (AMD EPYC, Intel Xeon).", "r²SCAN relaxation, 128 runs (155 atoms): 104 to 811 s each on 16 vCPUs (AMD EPYC, Intel Xeon).", "HSE06 single point, 4 runs (155 atoms): 494 to 588 s each on 16 vCPUs (AMD EPYC)."]}